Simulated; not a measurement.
{"formula": "CsDyZnTe3", "space_group": "Cmcm", "property": "relaxed structure and formation energy", "method": {"name": "r²SCAN+rVV10", "program": "our DFT code", "known_error": "On compounds with a large volume per atom in our tests, it missed measured formation enthalpies by 0.06 eV per atom and volumes by 1.7% on average. Its competing phases and elements may have used one too. Put on one zero, their energies agreed within 0.13 meV per atom in nine of ten, but about one magnetic run in fifty ended in another state."}, "notes": ["A learned potential took the relaxation's first steps, and DFT finished it. No distortion of lower symmetry was looked for, except any that an order of spins or orbitals brings, so the crystal may be unstable against one.", "The values with spin–orbit coupling rest on a further run, with no atom moved. All the others leave it out. In our tests on six compounds, our DFT code and VASP differed by 0.01 eV per atom on average in the coupling's effect on the formation energy.", "The hull is built from a list of measured and predicted phases of these elements, in the same method. Most of those were relaxed by a learned potential and then loosely by DFT, which in a few left the potential's cell as it was.", "A label such as Te1 counts that element's sites, in the structure's order.", "The formation energy is relative to bcc Cs, hcp Dy (taken without spin, though weak 5d moments would lower that metal by about 20 meV per atom in r²SCAN with 4f frozen), hcp Zn and trigonal Te.", "Our list of phases has no other structure of this formula, so none was compared.", "Dy is calculated as trivalent, with its 4f electrons held in the core, so their moment and levels are left out. Its PAW file is pslibrary's, regenerated with an added f projector that was set by agreement with VASP.", "Holding 4f in the core leaves false steps in formation energy from one lanthanide to the next. The energy above the hull mostly cancels these steps. A frozen 4f shell overstates the lanthanides' contraction. In our r²SCAN tests against measured cells, insulators' volumes were typically 2% too large with Pr or Nd and 1 to 2% too small with Dy to Tm, against 0.5% too large with Y, La or Lu.", "The gap in r²SCAN+rVV10 is typically 20 to 30% too narrow, by our tests.", "With spin–orbit coupling a gap in r²SCAN+rVV10 is usually too narrow, so it needn't be nearer the real one than the gap without.", "Its values with spin–orbit coupling are our DFT code's without it, plus the changes that VASP finds in r²SCAN, since our DFT code can't add it with our PAW files that hold 4f electrons in the core."], "structure": {"cell": {"a": 4.376, "b": 16.74, "c": 11.604}, "sites": [["Cs", "4c", 0, 0.2556, 0.25], ["Dy", "4a", 0, 0, 0], ["Zn", "4c", 0, 0.5402, 0.25], ["Te", "4c", 0, 0.9419, 0.25], ["Te", "8f", 0, 0.377, 0.557]], "relaxed_in": "r²SCAN+rVV10", "before_relaxation": {"source": "a measured one from the Crystallography Open Database", "space_group": "Cmcm", "cell": {"a": 4.384, "b": 16.709, "c": 11.619}, "sites": [["Cs", "4c", 0, 0.2558, 0.25], ["Dy", "4a", 0, 0, 0], ["Zn", "4c", 0, 0.5395, 0.25], ["Te", "4c", 0, 0.9411, 0.25], ["Te", "8f", 0, 0.3773, 0.5566]]}}, "values": {"formation_energy_eV_per_atom": -1.309, "energy_above_hull_meV_per_atom": 0, "band_gap_eV": 1.69, "gap_is_direct": true, "least_direct_gap_eV": 1.69, "density_g_per_cm3": 5.81, "volume_Å3_per_atom": 35.42, "magnetic_order_without_4f_moments": "none", "formation_energy_with_spin_orbit_eV_per_atom": -1.296, "band_gap_with_spin_orbit_eV": 1.46, "least_direct_gap_with_spin_orbit_eV": 1.46, "dimensions_of_bonding": 3, "is_polar": false, "nearest_neighbours_Å": {"Zn–Te": 2.63, "Dy–Te": 3.06, "Cs–Te": 3.81}, "neighbours": {"Cs": "8 Te (2 at 3.81, 4 at 3.84 and 2 at 4.10 Å)", "Dy": "6 Te (2 at 3.06 and 4 at 3.08 Å) [DyTe₆ octahedron]", "Zn": "4 Te (2 at 2.63 and 2 at 2.74 Å) [ZnTe₄ tetrahedron, angles 106 to 117°]", "Te1": "2 Zn at 2.74 Å (106° apart), 2 Dy at 3.06 Å and 2 Cs at 3.81 Å", "Te2": "1 Zn at 2.63 Å, 2 Dy at 3.08 Å and 3 Cs (2 at 3.84 and 1 at 4.10 Å)"}, "shortest_distances_of_other_pairs_Å": {"Dy–Zn": 3.7}, "lowest_mixture_of_other_formulas": [{"formula": "CsDyTe2", "space_group": "P6_3/mmc", "share_of_atoms": 0.667, "formation_energy_eV_per_atom": -1.663, "structure_is_by_analogy": true}, {"formula": "ZnTe", "space_group": "F-43m", "share_of_atoms": 0.333, "formation_energy_eV_per_atom": -0.534, "structure_is_from": "the Materials Project"}], "energy_above_that_mixture_meV_per_atom": -22}, "measured": ["Measured at 153 K: a = 4.384 Å, b = 16.709 Å and c = 11.619 Å (Yao et al., Inorganic Chemistry, 2004; COD 4312033). The relaxed volume is 0.1% smaller. In the measured cell, the relaxed fractional coordinates put every atom within 0.02 Å of its measured place.", "Measured: band gap 2.12 eV (approximate value).", "Measured: band gap 2.12 eV (orthorhombic, approximate).", "Measured: density 5.803 g/cm³ (orthorhombic, 153 K, calculated from X-ray cell).", "Measured: volume 35.46 Å³/atom (153 K, diffraction)."], "notes_on_the_results": {"notes": ["Through its 6 Te, Dy shares edges with 2 Dy and 4 Zn, and corners with 2 Dy (Dy–Te–Dy 143°). Through its 4 Te, Zn shares edges with 4 Dy, and corners with 2 Zn (Zn–Te–Zn 106°). That count leaves out Cs.", "The relaxed crystal is itself among the listed phases, one from the Materials Project, and the Materials Project or the COD lists a sample in its space group.", "No moments survive from a start with parallel spins.", "The band gap is direct, at Γ. The conduction bands are as low at the zone-boundary point k = (0, 1, 0), to within 0.01 eV. Here k is in the reciprocal axes of the conventional cell.", "In VASP's r²SCAN, the gap with spin–orbit coupling is 1.50 eV, against 1.73 eV without it. Its band edges weren't searched for again with spin–orbit coupling, so its gap with that may be too wide."]}, "run_times": {"relaxation_and_ground_state": ["Our DFT code, r²SCAN+rVV10 single point (12 atoms, 24 k-points, spin-polarised): 15 s on 4 vCPUs (AMD EPYC).", "Our DFT code, r²SCAN+rVV10 relaxation (12 atoms, 24 k-points, 6 steps): 18 s on 4 vCPUs (AMD EPYC).", "Our DFT code, r²SCAN+rVV10 relaxation (12 atoms, 120 k-points, 3 steps): 8 s on 16 vCPUs (AMD EPYC).", "Our DFT code, r²SCAN+rVV10 single point with band energies (12 atoms, 24 k-points, bands at 49 k-points): 8 s on 16 vCPUs (AMD EPYC).", "Our DFT code, r²SCAN+rVV10 single point with band energies (12 atoms, 24 k-points, bands at 8 k-points): 8 s on 4 vCPUs (AMD EPYC)."]}}